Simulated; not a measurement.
{"formula": "Ba2Co2ClF7", "space_group": "P2_1/m", "property": "lattice thermal conductivity", "of": {"temperature_K": 300}, "method": {"name": "the phonons' Boltzmann equation with three-phonon, four-phonon and isotope scattering but none by spins, and wave-like tunnelling between branches, on forces from r²SCAN+U", "program": "The DFT code, phono3py 4.13 and FourPhonon 1.3, with our own scripts for the force constants", "known_error": "In our test of r²SCAN near 300 K on 7 crystals with such strongly damped phonons, it was typically a factor of 1.4 from the measured value, and mostly too low. None of those was a metal or a magnet, or held hydrogen."}, "notes": ["The conductivity is a mean over directions, for the perfect lattice as it is at 0 K, whether or not that survives to this temperature.", "The force constants were fitted to the forces in 70 randomly displaced supercells, with Born charges found by perturbation theory with PBEsol+U, on the crystal as relaxed in that, with a U of 3.32 eV on Co.", "The forces are those of the ferrimagnetic state that was calculated, at 0 K. Heat that the spins carry is left out, and so is their scattering of phonons. That scattering would lower the lattice's part, above all where the spins are disordered. In our test at 300 K, MnF₂, MnO and MnTe, and NiO and Fe₂O₃ with a U, came out at 0.7 to 1.4 times their measured conductivities, but Cr₂O₃ at 3.4 times.", "The strongest bonds set the cubic forces' share, which says little of a loosely held atom.", "The carriers' medians are weighted by the heat that each mode carries, and that of the free path needn't be the product of the other two. These medians follow whichever modes still carry the heat, so more scattering can raise them.", "Branches are counted from the lowest at each wavevector.", "The phonons' mesh has 245 wavevectors, and a listed mode's share of the heat is that of all its equivalent wavevectors together. The modes nearest Γ also stand for the longer waves that the mesh misses, so their shares, and those of the lowest frequencies, depend on the mesh. The four-phonon rates are sampled at random, so the lifetime and share of a mode that is scattered mostly that way can be far off.", "Tunnelling between branches is in the conductivity, and is left out of the shares of the heat and of the medians.", "An element's sites are numbered in the order in which the structure lists them.", "The heat capacity and the diffusivity too are the vibrations' alone.", "Wavevectors q are in the reciprocal axes of the conventional cell.", "The remaining notes are on the crystal's structure and ground state.", "In our tests on five chlorides and bromides, the gap in r²SCAN with a U was up to 1.5 eV too narrow. We have tested no fluoride, whose gap may be several eV too narrow.", "r²SCAN+U can choose the wrong magnetic order, or give one to a crystal that really has none."], "caution": "Some of these results are doubtful; see the notes after them.", "structure": {"cell": {"a": 7.666, "b": 5.815, "c": 8.943, "beta": 106.96}, "sites": [["Ba", "2e", 0.1662, 0.25, 0.4109], ["Ba", "2e", 0.204, 0.25, 0.9275], ["Co", "2e", 0.6725, 0.25, 0.2664], ["Co", "2e", 0.6859, 0.25, 0.8266], ["Cl", "2e", 0.6212, 0.25, 0.5318], ["F", "2e", 0.7537, 0.25, 0.0672], ["F", "4f", 0.126, 0.5055, 0.159], ["F", "4f", 0.1396, 0.4997, 0.6545], ["F", "4f", 0.4927, 0.0023, 0.1669]], "relaxed_in": "r²SCAN+U (U = 2.3 eV on Co)", "starting_structure": "a measured one from the Crystallography Open Database"}, "values": {"conductivity_W_per_m_K": 1.2, "conductivity_by_axis_W_per_m_K": {"a": 0.92, "b": 1.6, "c": 1.0}, "isotopically_pure_conductivity_W_per_m_K": 1.2, "conductivity_in_100_nm_grains_W_per_m_K": 1.1, "conductivity_by_axis_within_one_100_nm_grain_W_per_m_K": {"a": 0.81, "b": 1.4, "c": 0.94}, "frequency_below_which_heat_is_carried_in_100_nm_grains_cm-1": {"50%": 49, "90%": 288}, "percent_of_heat_by_the_lowest_three_branches_in_100_nm_grains": 54, "lattice_thermal_diffusivity_mm2_per_s": 0.5, "isochoric_heat_capacity_MJ_per_m3_K": 2.35, "heat_carriers": {"median_free_path_nm": 7.1, "median_speed_km_per_s": 2.2, "median_lifetime_ps": 3.3, "percent_of_heat_capacity_that_carries_half_the_heat": 0.67}, "frequency_below_which_heat_is_carried_cm-1": {"50%": 43, "90%": 255}, "percent_of_heat_by_frequency_cm-1": {"0 to 50": 58, "50 to 100": 20, "100 to 150": 5, "150 to 200": 4, "200 to 250": 2, "250 to 300": 2, "300 to 350": 2, "350 to 400": 3, "over 400": 3}, "percent_of_heat_by_branch": {"1": 25, "2": 25, "3": 10, "4": 4, "5": 2, "6": 2, "7 to 72": 31}, "modes_that_carry_the_most_heat": [{"branch": 2, "at": "q = (0, 1/7, 0)", "equivalent_wavevectors": 2, "frequency_cm-1": 23, "speed_km_per_s": 2.7, "lifetime_ps": 28, "percent_of_heat": 5.3}, {"branch": 1, "at": "q = (0, 0, 1/5)", "equivalent_wavevectors": 2, "frequency_cm-1": 17, "speed_km_per_s": 2.6, "lifetime_ps": 27, "percent_of_heat": 4.1}, {"branch": 3, "at": "q = (0, 1/7, 0)", "equivalent_wavevectors": 2, "frequency_cm-1": 39, "speed_km_per_s": 4.6, "lifetime_ps": 7.1, "percent_of_heat": 3.8}, {"branch": 1, "at": "q = (1/7, 0, 0)", "equivalent_wavevectors": 2, "frequency_cm-1": 13, "speed_km_per_s": 1.9, "lifetime_ps": 47, "percent_of_heat": 3.2}, {"branch": 4, "at": "q = (0, 0, 1/5)", "equivalent_wavevectors": 2, "frequency_cm-1": 36, "speed_km_per_s": 4.6, "lifetime_ps": 6.2, "percent_of_heat": 2.9}, {"branch": 2, "at": "q = (0, 0, 1/5)", "equivalent_wavevectors": 2, "frequency_cm-1": 21, "speed_km_per_s": 2.6, "lifetime_ps": 18, "percent_of_heat": 2.8}, {"branch": 3, "at": "q = (1/7, 0, 0)", "equivalent_wavevectors": 2, "frequency_cm-1": 29, "speed_km_per_s": 4.3, "lifetime_ps": 7.9, "percent_of_heat": 2.6}, {"branch": 2, "at": "q = (1/7, 1/7, 0)", "equivalent_wavevectors": 4, "frequency_cm-1": 26, "speed_km_per_s": 2.5, "lifetime_ps": 10, "percent_of_heat": 2.5}], "heat_capacity_weighted_anharmonic_linewidth_percent_of_frequency": 7.6, "cubic_forces_at_classical_thermal_displacements_percent_of_harmonic": 23, "four_phonon_percent_of_heat_carrying_phonons_scattering": 21, "tunnelling_percent_of_conductivity": 38}, "ground_state": {"method": "r²SCAN+U", "program": "dft", "energy_above_hull_meV_per_atom": 0, "magnetic_order": "ferrimagnetic"}, "notes_on_the_results": {"notes": ["The conductivity would be 24% higher without four-phonon scattering, and unchanged in the relaxation-time approximation.", "Our own correction for the longest sound waves, which phono3py's mesh samples poorly, gives 10% of the conductivity.", "The grains' walls are taken to scatter every phonon. The conductivity in grains includes 0.45 W/(m K) of tunnelling, which was calculated again with the walls' scattering added to the modes' widths. The values by axis within one grain include tunnelling.", "Tunnelling isn't calculated again for the mean values without four-phonon scattering and with one isotope of each element, but is held at 0.45 W/(m K).", "By the fitted force constants, the lowest optical mode at Γ is 38 cm⁻¹, with 87% of its kinetic energy on F (74% on F4) and 10% on Co; and the lowest mode of the waves that double the cell, at q = (0, 0, 1/2), is 34 cm⁻¹, with 88% of its kinetic energy on F (74% on F4). Under 40 cm⁻¹ the fit can be off by tens of cm⁻¹, and can hide a weak instability. A mode can be low because its atoms are heavy, so these shares needn't show which atom is held most loosely.", "At 300 K its phonons are strongly damped. Heat then also shifts their frequencies, which is left out, and can change the value by a third or more.", "A separate calculation of its harmonic spectrum, by frozen waves, found no imaginary mode at its own wavevectors.", "The remaining notes are on the crystal's structure and ground state.", "Its opposed Co moments are equal, as in an antiferromagnet, and it counts as ferrimagnetic only because no symmetry relates their sites."]}, "run_times": {"this_property": ["Drawing of randomly displaced supercells: 3 s on 4 vCPUs (AMD EPYC).", "r²SCAN+U single point, 74 runs (spin-polarised): from 20 s (72 atoms, 4 k-points) to 2.9 min (120 atoms, 6 k-points) on 16 vCPUs (AMD EPYC), summing to 87 min.", "PBEsol+U single point, 4 runs (24 atoms, spin-polarised): from 17 s (18 k-points, light settings) to 36 s (24 k-points) on 4 vCPUs (AMD EPYC), summing to 98 s.", "PBEsol+U single point (24 atoms, 120 k-points, spin-polarised): 27 s on 16 vCPUs (AMD EPYC).", "PBEsol+U search for the lowest filling of the orbitals, 2 runs (24 atoms, 8 k-points, spin-polarised, light settings): 18 s to 4.4 min each on 4 vCPUs (AMD EPYC).", "PBEsol+U relaxation (24 atoms, 24 k-points, spin-polarised, 5 steps): 16 s on 16 vCPUs (AMD EPYC).", "PBEsol+U single point with band energies, 2 runs (24 atoms, 120 k-points, spin-polarised): 27 s (bands at 41 k-points) and 48 s (bands at 86 k-points) on 16 vCPUs (AMD EPYC).", "PBEsol+U DFPT permittivity and Born charges with their ground state (24 atoms, 24 k-points, spin-polarised): 5.8 min on 16 vCPUs (AMD EPYC).", "phono3py and FourPhonon, phonon Boltzmann transport with three-phonon scattering and randomly sampled four-phonon processes, after a fit of force constants to given forces (24 atoms, 245 three-phonon q-points): 6.9 min on 16 vCPUs (Intel Xeon).", "Together these used 28 vCPU-hours."]}}